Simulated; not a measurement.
{"formula": "Bi2RuO5", "space_group": "P2_1/c", "property": "magnetic ground state among collinear orders", "method": {"name": "r²SCAN", "program": "dft", "known_error": "On insulators without a U in our tests, it told rightly whether a magnet has a net moment or is an antiferromagnet in 124 of 135, missed measured ordered moments by 0.4 μB on average, and gave an order to 9 of 22 that really have none. Its competing phases and elements may have used any of our builds. Put on one zero, their energies agreed within 0.13 meV per atom in nine of ten, but about one magnetic run in fifty ended in another state."}, "notes": ["The moments are spins alone, and a site's is that within a sphere whose radius is about 0.4 of its atom's shortest bond. That holds only a third to three quarters of a 4d or 5d ion's spin.", "A label such as O5 counts that element's sites, in the structure's order.", "The values with spin–orbit coupling rest on a further run, with no atom moved and the spins started along c. All the others leave it out.", "The magnetic orders were compared without spin–orbit coupling, which is strong on Ru, and can change which is lowest."], "caution": "Some of these results are doubtful; see the notes after them.", "structure": {"cell": {"a": 3.898, "b": 15.316, "c": 7.91, "beta": 94.2}, "sites": [["Bi", "4e", 0.1776, 0.2457, 0.3223], ["Bi", "4e", 0.2526, 0.5762, 0.8684], ["Ru", "4e", 0.2396, 0.567, 0.4169], ["O", "4e", 0.1378, 0.1717, 0.5794], ["O", "4e", 0.1958, 0.5027, 0.2081], ["O", "4e", 0.2377, 0.6419, 0.6286], ["O", "4e", 0.2615, 0.0452, 0.0627], ["O", "4e", 0.2719, 0.6775, 0.2818]], "relaxed_in": "r²SCAN", "starting_structure": "a calculated one from the Alexandria database"}, "values": {"magnetic_order": "antiferromagnetic", "kind_of_order_is_decided_in_this_method": true, "net_moment_μB_per_formula_unit": 0.0, "site_moments_μB": {"Ru": [1.05, -1.05], "O5": [0.05, -0.05], "O2": [0.11, -0.11], "O3": [0.06, -0.06]}, "with_spin_orbit": {"sizes_of_spin_moments_μB": {"Ru": 1.03}}, "without_it_on_the_same_k_points": {"sizes_of_spin_moments_μB": {"Ru": 1.05}}, "list_of_orders": [{"order": "the ground state's order (spins opposed in all of the Ru–Ru pairs at 3.11 Å, none at 3.13 Å, all at 3.90 Å and half at 6.86 Å)", "energy_meV_per_magnetic_atom": -121}, {"order": "spins opposed in all of the Ru–Ru pairs at 3.11 Å, none at 3.13 Å, all at 3.90 Å and all at 6.86 Å", "energy_meV_per_magnetic_atom": -121}, {"order": "spins opposed in all of the Ru–Ru pairs at 3.11 Å, none at 3.13 Å, all at 3.90 Å and none at 6.86 Å", "energy_meV_per_magnetic_atom": -119}, {"order": "spins opposed in half of the Ru–Ru pairs at 3.11 Å, half at 3.13 Å, all at 3.90 Å and half at 6.86 Å", "energy_meV_per_magnetic_atom": -113}, {"order": "parallel spins", "energy_meV_per_magnetic_atom": 0}]}, "ground_state": {"method": "r²SCAN", "program": "dft", "energy_above_hull_meV_per_atom": 95}, "notes_on_the_results": {"notes": ["By their coarse meshes of k-points, the list's energies can be several meV off.", "The crystal's relaxation began in space group Pnma with 32 atoms in the primitive cell, and didn't keep that symmetry.", "One compound that might be among its lowest competing phases, Bi₁₅Ru₁₆O₅₅ (from the Materials Project, space group Cm, with 172 atoms in its primitive cell), went uncalculated, so the energy above the hull may be too low.", "Spins are opposed in all of the Ru–Ru pairs at 3.11 Å and in none at 3.13 Å. The pairs that O bridges at over 140° are Ru–O–Ru at 3.90 Å (158°), all opposed.", "This is the lowest state found from 28 collinear starts. The list's distances and energies, per Ru, are from rougher runs with fewer k-points, on one structure close to the final one. With the two compared states relaxed and with the full k-points, this state lies 101 meV per Ru below parallel spins. The list leaves out further states. In the list, the state at 0 is a metal.", "The ground state's band edges weren't searched for again with spin–orbit coupling, so its gap with that may be too wide.", "Without a U, the gap in r²SCAN of a compound with moments on an open d shell can be several times too narrow."]}}